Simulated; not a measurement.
{"material": "amorphous Bi₅₂Ta₄₈ oxide", "family": "optical oxide films and glasses", "design": {"base": "Bi", "second": "Ta", "second_percent": 48, "third": null, "third_percent": 0, "fourth": null, "fourth_percent": 0}, "nominal_atomic_percent": {"Bi": 17.45, "O": 66.44, "Ta": 16.11}, "method": "One cell of this glass, which learned potentials quenched from the melt and DFT then relaxed. One cell's values scatter about the glass's. Springs kept the hot anions from pairing. So fast a quench leaves more disorder than a real glass has, and the composition may really crystallise or unmix. VASP then calculated the cells in r²SCAN+rVV10 at one k-point, without spin. A cell counts as relaxed if no force is over 0.15 eV/Å. A learned potential proposes how the ions follow a strain or a field, and directions in which it slides are pinned. That can leave one cell's modulus a fifth too high. The moduli are Voigt's averages, an upper bound. Neighbours are counted within 1.32 times the cation's usual distance to its three nearest anions, and their means are over the cations. The mean bond length averages each kind of bond's median. The formation energy is from the elements' crystals and molecules, whose runs had their own cutoff and k-meshes, with no correction. The electrons' responses are plain r²SCAN's. ε∞ and the Born charges are from our DFT code, by perturbation theory on a 3×3×3 mesh, and the ions' part of κ from its r²SCAN+rVV10 forces at one k-point. For the charges and the ions' part, our DFT code first relaxed each cell's atoms and volume again, in r²SCAN+rVV10. ε∞, the other values and any relaxed structure shown are of the cells as VASP had relaxed them. The spectrum is VASP's, of independent electrons on a 2×2×2 mesh, with the empty bands raised by HSE06's shift. Tauc's line is fitted where α is 30,000 to 200,000 per cm, and no gap is given where it ends well below the cells' lowest transitions. The index is at 633 nm, from our DFT code's ε∞, with that spectrum's dispersion.", "check_against_measurements": {"summary": "Against measurements on dense films and bulk glasses of oxides and oxynitrides, this method's mean error, and its root-mean-square error in a change, were: density 1% low and 5% (45 cases); Young's modulus 18% low and 21% (29 cases); index 1% high and 3% (34 cases); dielectric constant κ 3% low and 37% (76 cases); Tauc gap 13% low and 23% (31 cases, and 1 with no value). Over amorphous materials of all sorts, they were 1% high and 2% for 50 bond lengths, and 1% high and 13% for 53 coordination numbers. No formation energy or thermal conductivity was compared. Those cases had ε∞, the Born charges and the forces from VASP, so the index and κ with our DFT code's haven't been compared with measurements.", "properties": {"density": {"bar": "met", "least_change_taken_as_resolved": "12%"}, "Young's modulus": {"bar": "missed, with an error in a change of 21% (23% among films), against a bar of 11% and 64% for predicting no change", "least_change_taken_as_resolved": "26%"}, "refractive index": {"bar": "missed, with an error in a change of 4.1% among films, against a bar of 3.5% and 19% for predicting no change", "least_change_taken_as_resolved": "7%"}, "dielectric constant κ": {"bar": "missed, with an error in a change of 37% (45% among films), against a bar of 15% and 90% for predicting no change", "least_change_taken_as_resolved": "57%"}, "Tauc gap": {"bar": "missed, with an error in a change of 23%, against a bar of 9% and 39% for predicting no change", "least_change_taken_as_resolved": "26%"}, "mean bond length": {"bar": "missed, with an error in a change of 2.7% among films, against a bar of 2% and 22% for predicting no change", "least_change_taken_as_resolved": "4%"}, "mean coordination number": {"bar": "missed, with an error in a change of 13% (15% among films), against a bar of 10% and 69% for predicting no change", "least_change_taken_as_resolved": "17%"}}}, "atoms_in_the_cell": {"Bi": 17, "O": 68, "Ta": 17}, "density_g_per_cm3": 8.065, "youngs_modulus_gpa": 63.083, "mean_coordination": 5.588, "mean_bond_length_angstrom": 2.156, "formation_energy_ev_per_atom": -2.329, "static_dielectric_constant": 25.372, "refractive_index": 2.234, "tauc_gap_ev": 3.961, "bulk_modulus_gpa": 49.285, "shear_modulus_gpa": 24.514, "electronic_dielectric_constant": 4.72, "hse06_gap_between_levels_at_gamma_ev": 3.836, "failures": [], "structure_from_the_learned_potential": {"cubic_cell_side_angstrom": 11.766, "positions_angstrom": {"Bi": [[6.722, 7.039, 3.619], [9.138, 9.731, 3.996], [4.552, 6.33, 11.678], [3.05, 7.299, 8.386], [11.736, 9.418, 6.429], [1.849, 2.242, 8.695], [8.928, 0.594, 6.242], [9.056, 8.058, 8.672], [7.276, 1.505, 9.413], [3.572, 9.103, 3.791], [4.277, 0.673, 11.461], [7.714, 3.547, 3.626], [1.525, 2.624, 0.497], [2.355, 9.383, 11.14], [10.302, 4.935, 9.148], [8.352, 11.677, 0.868], [4.513, 5.187, 5.731]], "O": [[3.339, 3.133, 1.431], [8.162, 5.978, 8.454], [7.066, 8.768, 5.311], [2.309, 9.254, 8.71], [2.951, 7.075, 10.497], [3.748, 10.142, 1.055], [2.792, 2.339, 10.584], [9.848, 6.154, 0.54], [1.308, 0.02, 8.334], [6.771, 1.438, 7.253], [0.563, 4.205, 8.728], [6.19, 11.087, 0.227], [0.955, 8.075, 0.734], [10.948, 3.835, 11.466], [9.861, 0.275, 10.064], [4.165, 3.041, 5.043], [7.536, 9.161, 1.659], [10.336, 10.779, 5.509], [2.745, 4.754, 7.084], [11.29, 8.329, 4.381], [7.387, 0.987, 2.378], [9.749, 2.925, 9.187], [5.83, 6.637, 7.21], [1.206, 5.181, 1.38], [11.366, 6.307, 2.881], [3.432, 5.037, 3.423], [7.368, 6.462, 1.562], [1.092, 6.838, 7.842], [5.084, 0.233, 5.375], [9.874, 11.208, 2.544], [10.777, 10.107, 8.314], [0.62, 10.174, 2.647], [4.798, 8.029, 2.406], [4.806, 9.854, 7.525], [5.913, 3.752, 2.375], [10.789, 1.152, 0.789], [0.811, 5.936, 5.151], [10.684, 5.509, 7.021], [7.177, 3.609, 9.331], [5.401, 8.216, 11.514], [2.445, 10.455, 6.234], [1.578, 0.659, 1.326], [4.651, 1.284, 2.941], [0.244, 1.54, 10.077], [10.075, 7.927, 6.494], [8.411, 1.954, 11.538], [9.548, 2.091, 4.954], [7.312, 8.892, 8.04], [4.47, 8.014, 5.382], [6.599, 2.143, 4.737], [10.129, 8.497, 1.792], [8.902, 6.943, 4.159], [5.38, 5.751, 9.819], [5.373, 1.632, 10.02], [5.638, 10.428, 3.054], [1.006, 3.799, 3.602], [6.607, 5.1, 4.651], [1.955, 7.54, 3.228], [0.316, 3.261, 6.122], [8.427, 8.14, 10.861], [3.833, 1.054, 7.511], [0.022, 1.324, 3.656], [0.379, 10.399, 10.942], [5.546, 3.908, 7.18], [10.37, 3.643, 2.412], [3.459, 11.155, 9.988], [10.157, 4.671, 4.708], [7.787, 11.414, 4.767]], "Ta": [[11.568, 11.347, 9.515], [6.176, 0.331, 3.717], [11.176, 3.077, 4.503], [10.463, 6.593, 5.073], [5.947, 8.506, 6.728], [8.608, 7.693, 0.851], [10.186, 2.08, 10.895], [11.712, 0.189, 2.225], [11.019, 4.957, 1.338], [5.524, 9.508, 1.139], [5.171, 1.827, 6.344], [4.32, 3.138, 2.983], [0.204, 8.325, 2.355], [3.178, 10.855, 7.837], [6.481, 5.083, 8.496], [0.888, 5.083, 6.998], [1.621, 5.562, 3.286]]}}, "structure_relaxed_by_dft": {"cubic_cell_side_angstrom": 11.669, "positions_angstrom": {"Bi": [[6.617, 6.819, 3.513], [9.078, 9.526, 4.165], [4.772, 6.302, 0.132], [3.014, 7.166, 8.411], [0.266, 9.366, 6.362], [1.825, 2.284, 8.575], [8.916, 0.548, 6.342], [9.078, 7.951, 8.243], [7.231, 1.494, 9.451], [3.491, 9.014, 3.687], [4.263, 0.801, 11.383], [7.759, 3.526, 3.778], [1.529, 2.663, 0.484], [2.488, 9.124, 11.145], [9.902, 4.599, 9.145], [8.377, 11.451, 0.983], [4.407, 5.176, 5.699]], "O": [[3.39, 3.196, 1.358], [8.019, 6.034, 8.238], [6.881, 8.45, 5.012], [2.328, 9.214, 8.706], [2.934, 6.894, 10.486], [3.702, 10.195, 1.167], [2.797, 2.378, 10.452], [9.573, 6.007, 0.543], [1.379, 0.104, 8.338], [6.701, 1.382, 7.266], [0.344, 4.284, 8.666], [6.14, 11.111, 0.211], [1.02, 7.958, 0.662], [10.733, 3.792, 11.269], [9.87, 0.059, 10.133], [4.109, 3.029, 4.991], [7.488, 9.142, 1.539], [10.357, 10.693, 5.549], [2.607, 4.874, 7.077], [11.146, 8.256, 4.226], [7.464, 0.915, 2.511], [9.76, 2.502, 9.034], [5.64, 6.614, 7.249], [1.152, 5.077, 1.339], [11.237, 6.233, 2.775], [3.405, 5.05, 3.413], [6.951, 6.538, 0.991], [0.986, 6.942, 7.792], [4.945, 0.259, 5.342], [9.895, 11.037, 2.616], [10.934, 9.943, 8.25], [0.744, 10.046, 2.613], [4.743, 7.953, 2.306], [4.719, 9.78, 7.297], [5.901, 3.931, 2.5], [10.747, 1.094, 0.892], [0.704, 5.909, 5.047], [10.48, 5.728, 6.83], [7.461, 3.643, 9.136], [5.188, 8.339, 11.337], [2.191, 10.424, 6.254], [1.623, 0.77, 1.476], [4.749, 1.321, 2.852], [0.33, 1.463, 10.121], [9.524, 7.928, 6.039], [8.364, 1.874, 11.481], [9.42, 2.076, 4.991], [7.3, 8.901, 7.701], [4.33, 7.828, 5.289], [6.55, 2.115, 4.798], [10.052, 8.426, 1.569], [8.797, 6.79, 3.7], [5.468, 5.628, 9.873], [5.411, 2.032, 10.161], [5.633, 10.32, 3.069], [1.026, 3.716, 3.599], [6.663, 5.081, 4.905], [1.908, 7.468, 3.155], [0.237, 3.306, 6.149], [8.475, 8.151, 10.575], [3.742, 1.121, 7.499], [0.047, 1.243, 3.839], [0.587, 10.298, 10.98], [5.4, 3.839, 7.226], [10.306, 3.533, 2.378], [3.69, 11.148, 9.764], [9.964, 4.586, 4.626], [7.671, 11.22, 4.961]], "Ta": [[11.605, 11.17, 9.54], [6.172, 0.304, 3.793], [11.104, 3.019, 4.507], [10.274, 6.521, 4.893], [5.846, 8.398, 6.57], [8.458, 7.648, 0.63], [10.153, 1.903, 10.874], [0.027, 0.157, 2.342], [10.853, 4.882, 1.292], [5.478, 9.547, 1.122], [5.128, 1.853, 6.344], [4.325, 3.148, 2.959], [0.146, 8.255, 2.245], [3.186, 10.8, 7.881], [6.425, 5.042, 8.431], [0.712, 5.197, 6.996], [1.58, 5.507, 3.237]]}}, "run_times": ["r²SCAN response to a field in our DFT code, 8 runs (101 to 102 atoms): 43 to 53 s each on one H100.", "r²SCAN+rVV10 relaxation in our DFT code, 4 runs (101 to 102 atoms): 209 to 287 s each on 8 vCPUs (AMD EPYC, Intel Xeon).", "r²SCAN+rVV10 force constants in our DFT code, along moves proposed by the learned potential PET-MAD-S 1.6, 4 runs (101 to 102 atoms): 141 to 328 s each on 8 vCPUs (AMD EPYC, Intel Xeon)."]}